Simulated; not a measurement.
{"formula": "MnAg3Au12", "space_group": "P4/mmm", "property": "relaxed structure and formation energy", "method": {"name": "r²SCAN", "program": "dft", "known_error": "On magnetic metals in our tests, it missed measured formation enthalpies by 0.08 eV per atom and volumes by 2% on average. Its competing phases and elements may have used any of our builds. Put on one zero, their energies agreed within 0.13 meV per atom in nine of ten, but about one magnetic run in fifty ended in another state."}, "notes": ["A learned potential took the relaxation's first steps, and DFT finished it. No distortion of lower symmetry was looked for, except any that an order of spins or orbitals brings, so the crystal may be unstable against one.", "The values with spin–orbit coupling rest on a further run, with no atom moved and the spins started along c. All the others leave it out.", "The hull is built from a list of measured and predicted phases of these elements, in the same method. Most of those were relaxed by a learned potential and then loosely by DFT, which in a few left the potential's cell as it was.", "In our tests the cohesive energies of 22 transition metals missed by 0.4 eV per atom on average, and a compound carries its elements' errors in proportion.", "The states at the Fermi level are averaged over about 0.1 eV.", "A label such as Ag1 counts that element's sites, in the structure's order.", "The formation energy is relative to antiferromagnetic δ-Mn (lower in r²SCAN than its usual form), fcc Ag and fcc Au.", "Our list of phases has no other structure of this formula, so none was compared.", "r²SCAN can give a metal moments that are too large, or that the real one lacks, and can choose the wrong order."], "caution": "Some of these results are doubtful; see the notes after them.", "values": {"formation_energy_eV_per_atom": -0.097, "energy_above_hull_meV_per_atom": 7, "cohesive_energy_eV_per_atom": 3.4, "band_gap_eV": 0.0, "states_at_fermi_level_per_eV_per_atom": 0.27, "unenhanced_sommerfeld_coefficient_mJ_per_K2_per_mol_of_atoms": 0.65, "density_g_per_cm3": 16.42, "volume_Å3_per_atom": 17.34, "magnetic_order": "antiferromagnetic", "kind_of_order_is_decided_in_this_method": true, "net_moment_μB_per_formula_unit": 0.0, "formation_energy_with_spin_orbit_eV_per_atom": -0.099, "band_gap_with_spin_orbit_eV": 0.0, "states_at_fermi_level_with_spin_orbit_per_eV_per_atom": 0.29, "dimensions_of_bonding": 3, "is_polar": false, "nearest_neighbours_Å": {"Au–Au": 2.87, "Mn–Au": 2.87, "Ag–Au": 2.91}, "neighbours": {"Mn": "12 Au (8 at 2.87 and 4 at 2.91 Å) [cuboctahedron]", "Ag1 and Ag2": "12 Au at 2.91 to 2.93 Å [cuboctahedron]", "Au1": "8 Au at 2.87 Å and 4 Mn at 2.91 Å [cuboctahedron]", "Au2, Au3 and Au5": "4 Ag at 2.91 Å and 8 Au at 2.91 to 2.92 Å [cuboctahedron]", "Au4": "2 Mn at 2.87 Å, 8 Au (2 at 2.87, 4 at 2.91 and 2 at 2.92 Å) and 2 Ag at 2.93 Å [cuboctahedron]"}, "lowest_mixture_of_other_formulas": [{"formula": "AgAu3", "space_group": "Pm-3m", "share_of_atoms": 0.583, "formation_energy_eV_per_atom": -0.06, "structure_is_from": "the Materials Project"}, {"formula": "MnAu4", "space_group": "I4/m", "share_of_atoms": 0.312, "formation_energy_eV_per_atom": -0.199, "structure_is_from": "the Materials Project"}, {"formula": "Ag2Au3", "space_group": "P4/m", "share_of_atoms": 0.104, "formation_energy_eV_per_atom": -0.071, "structure_is_from": "OQMD"}], "energy_above_that_mixture_meV_per_atom": 7}, "structure": {"cell": {"a": 4.114, "c": 16.389}, "sites": [["Mn", "1a", 0, 0, 0], ["Ag", "1b", 0, 0, 0.5], ["Ag", "2g", 0, 0, 0.2491], ["Au", "1c", 0.5, 0.5, 0], ["Au", "1d", 0.5, 0.5, 0.5], ["Au", "2h", 0.5, 0.5, 0.2483], ["Au", "4i", 0, 0.5, 0.1217], ["Au", "4i", 0, 0.5, 0.3743]], "relaxed_in": "r²SCAN", "before_relaxation": {"source": "a calculated one from the Alexandria database", "space_group": "P4/mmm", "cell": {"a": 4.151, "c": 16.544}, "sites": [["Mn", "1a", 0, 0, 0], ["Ag", "1b", 0, 0, 0.5], ["Ag", "2g", 0, 0, 0.2484], ["Au", "1c", 0.5, 0.5, 0], ["Au", "1d", 0.5, 0.5, 0.5], ["Au", "2h", 0.5, 0.5, 0.2478], ["Au", "4i", 0, 0.5, 0.1209], ["Au", "4i", 0, 0.5, 0.374]]}}, "notes_on_the_results": {"notes": ["In its magnetic order, a distortion strains the crystal by up to 0.2%, which is averaged out in the structure that is given."]}, "run_times": {"relaxation_and_ground_state": ["The learned potential PET-OMat, first guess at the structure, which DFT may not use (16 atoms): 14 s on 4 vCPUs (AMD EPYC).", "r²SCAN single point, 2 runs (16 atoms, spin-polarised): 28 s (144 k-points, light settings) and 38 s (32 k-points) on 4 vCPUs (Intel Xeon).", "r²SCAN single point, 8 runs (spin-polarised): from 19 s (32 atoms, 72 k-points, light settings) to 99 s (32 atoms, 288 k-points) on 16 vCPUs, summing to 4.8 min.", "r²SCAN relaxation, 3 runs (spin-polarised): from 30 s (16 atoms, 243 k-points, 6 steps) to 2.3 min (32 atoms, 288 k-points, 4 steps) on 16 vCPUs (AMD EPYC), summing to 3.8 min.", "r²SCAN single point with band energies (32 atoms, 288 k-points, bands at 108 k-points, spin-polarised): 2.8 min on 16 vCPUs (AMD EPYC).", "r²SCAN single point with density of states (32 atoms, 32 k-points, 256-point k-mesh for the density of states, spin-polarised): 62 s on 16 vCPUs (AMD EPYC).", "r²SCAN+SOC single point with density of states (32 atoms, 32 k-points, 256-point k-mesh for the density of states): 3.1 min on 16 vCPUs (AMD EPYC).", "Together these used 4.2 vCPU-hours."]}}